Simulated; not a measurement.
{"formula": "Li2O", "space_group": "Fm-3m", "property": "core-level shift in X-ray photoemission", "of": {"line": "Li 1s", "reference": "lithium, in space group 229"}, "method": {"name": "r²SCAN without spin–orbit coupling, with a core electron taken out of one atom in a supercell of 81 atoms, and the valence electrons relaxed (ΔSCF). Our own script subtracts the reference crystal's result", "program": "VASP 6.6.1, with our DFT code and pydefect 0.10.1 for a charged supercell's images", "known_error": "In our tests on 16 lines of oxides with a gap, 11 shifts were 0.4 to 1.5 eV above the measured ones, by 1.1 on average, and the others, which were Ti's and those of the narrow-gap Bi₂O₂Se, were up to 0.8 below them."}, "notes": ["The hole leaves the supercell charged. The screening part includes a correction of +0.88 eV for its periodic images, with the electrons' permittivity of 2.7 that our DFT code gives in r²SCAN.", "Counted from the valence band's top, as the known error's measurements of such crystals are too, a shift tells as much of that top as of the atom's charge. Counted from the Fermi level, as most spectra are, the line would lie higher by up to that top's real distance from the conduction band. The top is r²SCAN's, whose error differs between kinds of state, so a small shift between two crystals with unlike tops may be the functional's.", "A positive shift is a higher binding energy than the reference's. The initial-state part is from the level's depth in the ground state, and the screening part is positive where the hole is screened less well than in the reference. Satellites, vibrations and surfaces are left out.", "The level's depth is from the crystal's own cell, and the screening part from two runs of the supercell with the same settings, with the hole and without. There the hole's atom is a species of its own, and the others may have softer PAW files.", "The reference was calculated at its measured structure.", "The remaining notes are on the crystal's structure and ground state.", "The gap in r²SCAN is typically 20 to 30% too narrow, by our tests."], "structure": {"cell": {"a": 4.573}, "sites": [["Li", "8c", 0.25, 0.25, 0.25], ["O", "4a", 0, 0, 0]], "relaxed_in": "r²SCAN", "starting_structure": "a measured one from the Crystallography Open Database"}, "values": {"binding_energy_from_the_valence_band_top_eV": 52.6, "binding_energy_shift_eV": -2.1, "initial_state_part_eV": -4.45, "screening_part_eV": 2.36, "counted_from": "the valence band's top", "reference_counted_from": "the Fermi level"}, "ground_state": {"method": "r²SCAN", "program": "our DFT code", "energy_above_hull_meV_per_atom": 0, "magnetic_order": "none"}, "run_times": {"this_property": ["Our DFT code, r²SCAN DFPT permittivity and Born charges with their ground state (3 atoms, 7×7×7 k-mesh, 7×7×7 k-mesh for the density and further k-points of its own for the field's response): 10 s on 4 vCPUs (Intel Xeon).", "pydefect, image-charge correction: 1 s on 4 vCPUs (Intel Xeon).", "Its runs, timed or not, include those on its reference."]}}